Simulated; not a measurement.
{"formula": "CuCd2GaSe4", "space_group": "I-42m", "property": "Pockels effect", "method": {"name": "r²SCAN perturbation theory for χ⁽²⁾, the Raman tensors and the Born charges, and r²SCAN+rVV10 finite displacements for the vibrations at Γ, in a clamped cell at 0 K and at low optical frequency", "program": "The DFT code, with our own scripts for combining those by Veithen, Gonze and Ghosez's formula", "known_error": "The error of these figures isn't known, since our tests against measurement counted no such run."}, "notes": ["Copper's filled 3d levels lie too high in r²SCAN, which often makes the gap far too narrow, so the electrons' response may be several times too large.", "The remaining notes are on the crystal's structure and ground state.", "r²SCAN+rVV10 puts Cu's and Ag's filled d levels too high, so such a compound's gap is typically 0.6 to 1.1 eV too narrow, and can close."], "caution": "Some of these results are doubtful; see the notes after them.", "values": {"largest_r_pm_per_V": null, "largest_n3r_pm_per_V": null, "largest_n3r_over_the_permittivity_along_the_field_pm_per_V": null}, "structure": {"cell": {"a": 5.802, "c": 11.782}, "sites": [["Cu", "2a", 0, 0, 0], ["Cd", "4d", 0, 0.5, 0.25], ["Ga", "2b", 0, 0, 0.5], ["Se", "8i", 0.2499, 0.2499, 0.3895]], "relaxed_in": "r²SCAN+rVV10", "starting_structure": "a calculated one from the Materials Project"}, "ground_state": {"method": "r²SCAN+rVV10", "program": "dft", "energy_above_hull_meV_per_atom": 21, "magnetic_order": "none"}, "notes_on_the_results": {"notes": ["This run failed a check, so its figures are only in these notes, as calculated, and aren't given as values. In r²SCAN+rVV10 the least direct gap is only 0.56 eV, under our limit of 0.7 eV, below which a response of third order depends strongly on the gap, and may not be converged.", "The electrons' response keeps r²SCAN's own gap, which is about 0.6 eV on its k-mesh, though a mesh can miss the band edges. The cell is clamped, as above its acoustic resonances, so the part that a piezoelectric strain adds is left out.", "r in pm/V, with its electrons' and its ions' parts in brackets, and x, y and z along a, b and c: r₄₁ = +3.42 (+2.34, +1.08), r₆₃ = +2.66 (+2.31, +0.36), and symmetry gives the rest.", "The largest coefficient for any polarisation of the light and direction of the field is 3.71 pm/V, for light polarised at θ = 50° from z and φ = 45° from x, and a field at θ = 65° from z and φ = 45° from x. The clamped permittivity along that field is 11.3.", "Of that coefficient, taken as positive, the electrons give +2.66 pm/V and the ions +1.05. The ions' largest parts come from the vibrations at 141 cm⁻¹ (+0.42 pm/V, with its kinetic energy 50% on Cu, 28% on Cd and 13% on Se), 178 cm⁻¹ (+0.36 pm/V, with 57% on Se, 29% on Cd and 14% on Cu) and 48 cm⁻¹ (+0.32 pm/V, with 36% on Cd, 33% on Se and 26% on Cu).", "The electrons' refractive index n at low frequency is 2.861 for light polarised across c and 2.839 along it. A field E changes the refractive index n by −n³rE/2.", "The product n³r reaches 86.2 pm/V, for about the same light and field as r.", "The ratio of n³r to the clamped permittivity along the field reaches 7.65 pm/V, for about the same light and field as r."]}, "run_times": {"this_property": ["r²SCAN DFPT Raman tensors and χ⁽²⁾ with their ground state (8 atoms, 4×4×4 k-mesh, 7×7×7 k-mesh for the density and further k-points of its own for the field's response): 18 min on 16 vCPUs (AMD EPYC).", "r²SCAN+rVV10 finite-difference Γ-point phonons with their ground state (8 atoms, 200 k-points): 69 s on 16 vCPUs (AMD EPYC).", "r²SCAN DFPT permittivity and Born charges with their ground state (8 atoms, 200 k-points, further k-points of its own for the field's response): 41 s on 16 vCPUs (AMD EPYC).", "Together these used 5.3 vCPU-hours."]}}